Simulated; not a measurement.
{"fragment": "Hf(NH)I2", "formula": "HfHNI2", "face": "HfN(100)", "about": "Part of a network of reactions for the thermal atomic layer deposition of HfN on itself. The slab was cut from the crystal at rev-vdW-DF2's lattice (a = 4.529 Å), and is 6.9 Å thick, with its lowest 50% of atoms held and Hf and N outermost. In rev-vdW-DF2 it had the lowest surface energy of 6 endings with the film's own formula, of 6 low-index faces that aren't polar, each in its smallest cell. In rev-vdW-DF2's tests of this slab with Cl, CO and an adatom, a finer k-mesh than the energies' moved an energy of adsorption by up to 0.02 eV (1.1%), a wider cell (where the site was the same) by 0.01 eV (0.6%), and more held layers by 0.07 eV (3.0%), where the percentages are of those energies' mean size. Its low work function can bring the program's warning of density in the vacuum, but 7.5 Å more vacuum moved the energies of NH₃, NH₂ and Br by at most 0.001 eV (0.1% of their binding). Vibrations are taken on a rigid slab, so by the reduced mass the stretch of a bond to one of its N, other than H's, can be a quarter or more too low.", "method": "Plane-wave PAW DFT. rev-vdW-DF2 made the structures and vibrations, from starts that learned potentials proposed, and r²SCAN+rVV10, optB88-vdW and RPBE are single points on those structures. optB88-vdW is close kin to rev-vdW-DF2, so their agreement shows little, and RPBE has no dispersion, so it binds large fragments too weakly. A star marks what is adsorbed. Each fragment is alone in its cell on a clean face, where a film that grows is crowded and rough. Energies are electronic, with no zero-point energy unless they say so. The slab is Hf40N40, with its lowest 40 atoms held, in a cell of 1.03 nm² by 22.5 Å, with a dipole correction. Its k-mesh is 2×2 shifted for structures and 3×3 for energies, which are extrapolated from a Gaussian smearing of 0.2 eV. Each energy had a search for lower electronic states. rev-vdW-DF2's also tested for a magnet, and the other methods have spin only where it found one. Free molecules and solids were relaxed in rev-vdW-DF2 too, in cells and meshes of their own, and each method has one cutoff for them and the slab. Atoms count as bonded within 1.22 times the sum of their covalent radii plus 0.1 Å, and hollows of different stacking aren't told apart. Wavenumbers are with the slab held still, so by the reduced mass the stretch of a bond to one of its atoms is too low, by up to about half where that atom is much the lighter.", "search": "The learned potential PET-MAD relaxed 112 starts, which were made by docking it at random sites. It then tried 64 changes to the lowest. Another learned potential relaxed 144 more starts. DFT relaxed 3 of the proposed structures.", "known_errors": ["Against 9 binding energies of H, O and small molecules on Ru, Rh and Ir, derived from measurements, the mean absolute error was 0.33 eV (29% of the mean size) in rev-vdW-DF2, 0.49 (43%) in r²SCAN+rVV10, 0.33 (29%) in optB88-vdW and 0.29 (25%) in RPBE. In rev-vdW-DF2, all of them were too strong. RPBE's error is mostly that of NH₃ and two alkanes, which it binds too weakly or not at all. In rev-vdW-DF2, 7 differences between them of over 0.2 eV (0.61 on average) were 25% off, and 100% had the right sign. So rev-vdW-DF2 missed our pass mark (0.2 eV and 25%, with differences under 50% off and 85% right in sign). Trends between faces are barely tested. No measured case had a halogen, a precursor or a large ligand, or was on Mo or a compound.", "In all 26 whole reactions that were checked against tabulated enthalpies (of metal halides, carbonyls and RuO₄), all four methods put the way from the gaseous precursor to the film too far uphill, by a mean 1.6 to 1.9 eV a molecule (47% to 57% of the mean size). Their spread doesn't show this error, and how it's shared among the steps is unknown.", "A random 75 early fragments were searched again, about three times as hard and from another seed. In rev-vdW-DF2 that found a state over 0.1 eV lower (3% of a mean formation energy) in 6 of them, by at most 0.8 eV. The larger ones among them had had about 50 to 65 starts on PET-MAD, where later ones have 112."], "formation_energy_eV": {"reaction": "Hf(solid) + 2 HI(g) + NH3(g) → Hf(NH)I2* + 2 H2(g)", "rev-vdW-DF2": -5.89, "r²SCAN+rVV10": -6.7, "optB88-vdW": -6.28, "RPBE": -4.57, "range": "2.13 eV, 36% of their mean size (0.81 eV without RPBE)", "signs": "agree"}, "in_rev-vdW-DF2": {"bonded": "Hf to 4 Hf and 1 N; I to 1 Hf (×2); N to 1 Hf", "bonds_to_the_slab_Å": {"Hf1–N(s)": [2.1], "Hf1–Hf(s)": [3.06, 3.2, 3.22, 3.26], "I2–Hf(s)": [3.04], "I3–Hf(s)": [3.0], "N4–Hf(s)": [2.14]}, "own_bonds_Å": {"Hf1–I2": 2.93, "Hf1–I3": 2.93, "Hf1–N4": 1.97, "N4–H5": 1.02}, "bader_charge_e": -0.76, "bader_charges_e": {"Hf1": 1.6, "I2": -0.65, "I3": -0.61, "N4": -1.45, "H5": 0.36}, "work_function_eV": {"clean": 2.87, "with_it": 3.61}, "d_band_centre_of_the_bonded_atoms_when_clean_eV": 1.44, "moment_of_the_cell_μB": 0.77, "largest_move_of_a_slab_atom_Å": 0.24, "wavenumbers_cm-1": "30 42 53 66 81 84 122 128 169 175 417 424 580 650 3435", "poses_and_their_eV_above_it_on_the_structures_mesh": [["Hf to 4 Hf and 1 N; I to 1 Hf (×2); N to 1 Hf", 0.0], ["Hf to 4 Hf and 1 N; I to 1 Hf (×2); N to 1 Hf", 0.03]], "structure_Å": "Hf1 0.00 0.00 2.14; I2 2.36 -1.53 2.96; I3 1.41 2.45 2.92; N4 -1.81 0.76 2.20; H5 -2.53 1.02 2.89; Hf(s) 1.14 2.07 -0.04; Hf(s) 2.16 -1.08 -0.04; Hf(s) -2.01 1.02 0.08; Hf(s) -0.95 -2.12 -0.05; N(s) 0.07 -0.01 0.05"}, "run_times": ["a search for a fragment's poses with the learned potential PET-MAD (85 atoms): 386 s on 16 vCPUs (AMD EPYC).", "relaxations with a learned potential, and not DFT (85 atoms): 26 s on one shared H100.", "rev-vdW-DF2 relaxation of a slab, 4 runs (80 to 85 atoms): 41 to 1,024 s each on 16 vCPUs (AMD EPYC, Intel Xeon).", "rev-vdW-DF2 single point on a slab, with a search for lower electronic states, 3 runs (80 to 85 atoms): 29 to 1,153 s each on 16 vCPUs (AMD EPYC, Intel Xeon).", "r²SCAN+rVV10 single point on a slab, with a search for lower electronic states, 2 runs (80 to 85 atoms): 399 to 2,050 s each on 16 vCPUs (Intel Xeon).", "optB88-vdW single point on a slab, with a search for lower electronic states, 2 runs (80 to 85 atoms): 164 to 575 s each on 16 vCPUs (Intel Xeon).", "RPBE single point on a slab, with a search for lower electronic states, 2 runs (80 to 85 atoms): 51 to 1,131 s each on 16 vCPUs (AMD EPYC, Intel Xeon).", "rev-vdW-DF2 force constants of an adsorbate by finite differences in the DFT code (85 atoms): 1,148 s on 16 vCPUs (Intel Xeon)."]}